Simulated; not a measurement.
{"formula": "TlIrCl6", "space_group": "C2", "property": "refractive index and optical absorption", "method": {"name": "r²SCAN+rVV10 by independent particles, moved to HSE06's gap, without excitons, local fields, phonons or spin–orbit coupling", "program": "dft", "known_error": "In our tests on 54 crystals with direct gaps over 1.2 eV, it missed the refractive index measured below the gap by 3% on average, while Abbe numbers were about a quarter too high, and absorption near the edge was often only half the measured."}, "notes": ["Local fields would lower the index and the absorption most for light polarised perpendicular to its layers. In our tests on four layered semiconductors, that index less the one within the layers was 0.2 to 0.6 too high, so a large birefringence may be half the real one, and a small one many times too small or of the wrong sign. If p, d or f levels of Tl and Ir form a band edge, spin–orbit coupling mixes them, which can brighten a weak or forbidden transition, though not one that parity forbids, and can shrink the spread between polarisations.", "The onsets share the error of HSE06's gap. We have no test on such crystals, and in our tests on nine compounds of Pd, Pt or Ir without moments, none an oxide, fluoride or chloride, HSE06 missed the measured gap by 0.3 eV on average, either way.", "In our tests on five halides of Tl or Pb, HSE06's gap with the coupling was 0.4 to 1.0 eV narrower than the measured one.", "Coordinates of k are in the reciprocal axes of the conventional cell.", "The remaining notes are on the crystal's structure and ground state.", "In our tests on compounds of Rh, Ir, Pd, Pt or Au with oxygen or a halogen, the gap in r²SCAN+rVV10 was typically 30 to 50% narrower than HSE06's, which may itself be too wide."], "caution": "Some of these results are doubtful; see the notes after them.", "structure": {"cell": {"a": 6.459, "b": 11.122, "c": 6.029, "beta": 110.56}, "sites": [["Tl", "2a", 0, 0, 0], ["Ir", "2a", 0, 0.3335, 0], ["Cl", "4c", 0.2213, 0.3318, 0.767], ["Cl", "4c", 0.2246, 0.1854, 0.2419], ["Cl", "4c", 0.224, 0.4826, 0.2399]], "relaxed_in": "r²SCAN+rVV10", "starting_structure": "a guess, made by putting other elements into another crystal's structure, and relaxing or resizing it with learned potentials"}, "values": {"refractive_index_at_long_wavelengths": 2.25, "electronic_permittivity": 5.06, "refractive_index_at_589_nm": 2.65, "refractive_index_at_589_nm_by_polarisation": {"perpendicular to the ab plane": 2.14, "along b": 2.8, "along a": 2.95}, "birefringence_at_long_wavelengths": 0.322, "birefringence_at_589_nm": 0.811, "abbe_number": null, "onset_of_direct_absorption_at_1_per_μm_eV": 2.29, "onset_above_band_gap_eV": 0.12, "onset_of_direct_absorption_at_10_per_μm_eV": 2.44, "direct_absorption_at_589_nm_per_μm": 0, "efficiency_of_an_ideal_solar_cell_0.5_μm_thick_by_direct_absorption_percent": 15.3}, "ground_state": {"method": "r²SCAN+rVV10", "program": "dft", "energy_above_hull_meV_per_atom": 0, "magnetic_order": "none"}, "notes_on_the_results": {"notes": ["Every transition is moved up by 0.81 eV, which makes the least direct gap 2.29 eV, as in HSE06. The band gap in HSE06 is 2.17 eV, and without phonons nothing is absorbed between the two.", "The transition across r²SCAN+rVV10's least direct gap, at a point near k = (0.5, 0.03, −0.5), is weak: its Kane energy 2|p|²/m is 0.40 eV, as a mean over polarisations. The first transition at that point whose mean Kane energy is 1 eV or more lies 2.46 eV higher.", "Some polarisation reaches 1 per μm at 2.29 eV, and at 2.45 eV all of them do, a spread of 0.16 eV. The first polarisation lies at 5° from a and the last perpendicular to the ab plane, 86° apart.", "Up to 9 eV, the mean ε₂, smoothed by 0.1 eV, has 5 peaks, of which the lowest in energy and the most prominent are 8.8 at 2.7 eV, 4.7 at 5.2 eV, 4.0 at 5.9 eV and 5.9 at 7.2 eV.", "The mean index rises by 0.7398 from 656 to 486 nm, for an Abbe number of 2.2, which doesn't count, since the crystal absorbs at or near those wavelengths.", "Sunlight (AM1.5G) offers 11.1 mA/cm² above the band gap of 2.17 eV, of which a film 500 nm thick on a mirror, with no reflection at its front, absorbs 8.9 by direct transitions. With only the radiative loss of a perfect absorber with that gap, a film's efficiency would be 15.3%.", "Spin–orbit coupling, which is left out, narrows the least direct gap by 0.17 eV, and may move the onsets by as much."]}, "run_times": {"this_property": ["HSE06 single point with band energies (8 atoms, 80 k-points, bands at 6 k-points): 32 s on 16 vCPUs (Intel Xeon).", "r²SCAN+rVV10 single point with independent-particle optics (8 atoms, 100 k-points, 79 bands, k·p interpolation between the k-points): 69 s on 4 vCPUs (Intel Xeon).", "r²SCAN+rVV10 single point with independent-particle optics (8 atoms, 100 k-points, 1 k-point for the optics, 18 empty bands): 43 s on 4 vCPUs (Intel Xeon).", "Together these used 16 vCPU-minutes."]}}